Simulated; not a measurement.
{"title": "GeH₄(g) → GeH₃* + H*, at two bonded surface atoms (bare In and bare N) on InN(10-10)", "sort": "dissociative adsorption", "process": "epitaxy on InN from the vapour, or its doping, pretreatment or contamination", "equation": "GeH₄(g) → GeH₃* + H*", "surface": "InN(10-10): the unreconstructed m-plane. It is clean. The site is two bonded surface atoms (In and N), which are bare. In the equation, * marks a group on the surface.", "molecules": ["germane"], "series": [{"series": "dissociative adsorption, as the crystal changes (reaction: GeH₄(g) → GeH₃* + H*; face: (10-10); cover of the other sites: none; site: two bonded surface atoms)", "what_changes": "the crystal", "here": "InN, at two bonded surface atoms (bare In and bare N)"}, {"series": "dissociative adsorption, as the reaction changes (crystal: InN; face: (10-10); cover of the other sites: none; at two bonded surface atoms (bare In and bare N))", "what_changes": "the reaction", "here": "GeH₄(g) → GeH₃* + H*"}, {"series": "dissociative adsorption, as the face changes (reaction: GeH₄(g) → GeH₃* + H*; crystal: InN; cover of the other sites: none)", "what_changes": "the face", "here": "(10-10), at two bonded surface atoms (bare In and bare N)"}, {"series": "dissociative adsorption, as the site changes (reaction: GeH₄(g) → GeH₃* + H*; crystal: InN; face: (10-10); cover of the other sites: none)", "what_changes": "the site", "here": "at two bonded surface atoms (bare In and bare N)"}], "method": {"slab": "The slab has 6 atomic layers, and was built at the bulk's r²SCAN+rVV10 lattice constants. Its lowest two layers are held, as is the underside's ending of H. The top's reconstruction and cover were chosen, and weren't tested against others. For this record DFT relaxed all but the 48 held atoms of the slab's 112 (In₄₈N₄₈H₁₆), in a periodic cell of 14.15 by 11.41 Å at 90° (1.61 nm²) that is 25 Å high.", "dft": "Plane-wave PAW DFT in our DFT code, with a cutoff of 510 eV (around which the plane waves fade out), a 2×2 mesh of k-points shifted from Γ by 0.5 and 0.5 of a step, Gaussian smearing of 0.02 eV and a dipole correction. Each gas is one molecule in a box, at the same cutoff. Structures were converged on r²SCAN+rVV10's own forces, to 0.03 eV/Å unless a doubt says otherwise, by our optimiser, in which a learned potential only chooses the next point. Each energy is then a single point with a search for lower electronic states, magnetic ones included. The values in HSE06-D3(BJ), rev-vdW-DF2 and RPBE are such single points on r²SCAN+rVV10's structures, and not those methods' own minima or saddles. RPBE has no dispersion term, so can put a state that dispersion binds, as it does a large adsorbed molecule, far too high.", "search": "Paths were searched with the potential PET-MAD (PET-MAD-S 1.6, learned from r²SCAN without spin), with D3(BJ) added. From 2 choices of reacting atoms it relaxed 102 poses with the bonds half made, tried to climb from 14 of them to saddles, and drove the bonds from 10 other starts, and found 10 paths, repeats included. The choices were of these sorts: GeH₃ goes to the In atom and H to the N atom; GeH₃ goes to the N atom and H to the In atom. 4 of the lowest paths were then tried in DFT. The record gives one that runs downhill from the gas if there is one, and otherwise the lowest, preferring those without side reactions. Each saddle has a negative curvature in DFT, and was followed down on both sides. A lower path, or another reaction altogether, may exist. Any barrier between the gas and the path's start wasn't searched for in DFT.", "zero_point_terms": "They are harmonic, from the vibrations of 11 atoms at and around the reacting bonds, with all the others held. Each is for r²SCAN+rVV10's own states, and needn't suit a method whose value is between others.", "warnings": "The optimiser's points go through the program's interface for dynamics, which can warn of a trajectory's energy whenever the search jumps to an unrelated structure. A real change of electronic state at a given structure shows against its single point, and is then listed as a doubt."}, "known_errors": ["This sort of step missed our check against measurements. Against 3 measured activation energies of hydrides' and HCl's sticking on Si(001) and Ge(001), with zero-point terms added and the lowest of our mechanisms for each, r²SCAN+rVV10 was off by 0.33 eV on average (98% of their mean size), and too low in each. On the same structures the error was 0.26 eV (77%) in HSE06-D3(BJ), 0.21 eV (62%) in rev-vdW-DF2, 0.19 eV (57%) in RPBE. An apparent activation energy of sticking is only a rough measure of the saddle's energy from the gas.", "In 94 random steps of this kind, a second search with two to four times the tries found a path more than 0.1 eV lower, or one with no barrier, in 6, where barriers averaged 1.0 eV. Six slower ones hadn't ended, and neither search can find a mechanism that wasn't among its routes.", "On our structures, mostly of non-metals, VASP's single points repeated 133 of r²SCAN+rVV10's barriers to 0.008 eV on average (1% of their mean size), and 159 reaction energies to 0.012 eV (1%). A finer k-mesh moved such values by under 0.01 eV on average (under 1%), and by 0.17 eV at most.", "Energies are electronic ones, extrapolated to no smearing, with no zero-point, thermal or entropy terms and no spin–orbit coupling. They hold for this slab and coverage, and the slab's size wasn't varied for this case."], "doubts": ["Some of these results are doubtful; see the notes after them."], "reacting_bonds": {"site_and_mechanism": "GeH₃ goes to the In atom and H to the N atom", "bonds_to_form": ["Ge113–In2", "H114–N6"], "bonds_to_break": ["Ge113–H114"]}, "outcome": "Two saddles were found on the path.", "values": [{"quantity": "barrier"}, {"quantity": "saddle's energy from the gas", "definition": "The energy of saddle 1 less that of the reactants apart. It's negative where the saddle lies below the gas's level.", "eV": {"r²SCAN+rVV10": -0.29, "HSE06-D3(BJ)": -0.37, "rev-vdW-DF2": -0.2, "RPBE": 0.33}, "agreement": "The slab's 3 methods with dispersion agree on the sign, and span 0.17 eV, or 59% of r²SCAN+rVV10's value. RPBE, without dispersion, has the opposite sign to r²SCAN+rVV10.", "zero_point_term_to_add_eV": {"r²SCAN+rVV10": -0.05}}, {"quantity": "reverse barrier"}, {"quantity": "adsorption energy", "definition": "The energy of the path's start less that of the reactants apart. It's negative where the gas binds, before it reacts. Only places near the reacting sites were searched.", "eV": {"r²SCAN+rVV10": -0.44, "HSE06-D3(BJ)": -0.51, "rev-vdW-DF2": -0.34, "RPBE": 0.11}, "agreement": "The slab's 3 methods with dispersion agree on the sign, and span 0.17 eV, or 39% of r²SCAN+rVV10's value. RPBE, without dispersion, has the opposite sign to r²SCAN+rVV10.", "zero_point_term_to_add_eV": {"r²SCAN+rVV10": 0.02}}, {"quantity": "reaction energy", "definition": "The energy of the path's end less that of the reactants apart. It's negative where the step releases energy. The product is the minimum in which this path ends, and may not be the lowest.", "eV": {"r²SCAN+rVV10": -2.57, "HSE06-D3(BJ)": -2.79, "rev-vdW-DF2": -2.37, "RPBE": -2.0}, "agreement": "The slab's 3 methods with dispersion agree on the sign, and span 0.42 eV, or 16% of r²SCAN+rVV10's value. RPBE, without dispersion, has the same sign as r²SCAN+rVV10.", "zero_point_term_to_add_eV": {"r²SCAN+rVV10": 0.13}}], "notes": ["The first search's path had its top at -0.29 eV from the reactants apart in r²SCAN+rVV10, and a saddle at which none of the step's bonds was clearly changing. So the search was repeated from another seed. That gave a path whose saddles and end reach -0.29 eV, and whose last energy, with any further reactions, is -2.57 eV. It was less sound or not clearly better, so this record gives the first. The first's last energy is -2.57 eV."], "states": {"about": "All of these are r²SCAN+rVV10's, unless a key names another method. An atom's number is its place in the cell, and a bonded neighbour is any atom within about 1.3 times the sum of the covalent radii, which at a saddle can be a mere contact. Energies count from the surface before the step, with any arriving gas far away. An imaginary wavenumber is from DFT's curvature along a direction that the optimiser's model gave, so its size is a lower limit. Stiff vibrations are the harmonic ones above 1300 cm⁻¹, of the atoms around the reacting bonds alone. A slab's gap and edges are those of the whole thin slab at its k-points, surface states and underside included, so they aren't the material's own. Those points omit Γ, so they can overstate even the slab's gap, and serve only to compare states. Where a molecule has no bound empty level, its LUMO is a state of its box. The dipole is the whole cell's, and is positive where its positive end is on top.", "in_order": [{"state": "the surface before the step", "is": "a minimum", "bonded_neighbours_Å": {"In2": "N6 2.04, N23 2.12, N22 2.12", "N6": "In2 2.04, In27 2.10, In26 2.11"}, "bader_charges_e": {"In2": 1.42, "N6": -1.45}, "gap_eV": {"r²SCAN+rVV10": 1.18, "HSE06-D3(BJ)": 1.8}, "band_edges_from_the_vacuum_eV": {"r²SCAN+rVV10": {"highest_filled": -5.43, "lowest_empty": -4.24}, "HSE06-D3(BJ)": {"highest_filled": -5.75, "lowest_empty": -3.95}}, "dipole_e_Å": 0.51}, {"state": "the arriving gas", "is": "a molecule of GeH₄", "lengths_Å": {"Ge113–H114": 1.52}, "stiff_vibrations_per_cm": [2165, 2175, 2176, 2176], "bonded_neighbours_Å": {"Ge113": "H114 1.52, H117 1.52, H116 1.52, H115 1.52", "H114": "Ge113 1.52"}, "bader_charges_e": {"Ge113": 1.32, "H114": -0.33}, "homo_lumo_gap_eV": {"r²SCAN+rVV10": 8.5, "HSE06-D3(BJ)": 8.66}}, {"state": "the path's start", "is": "a minimum", "energy_eV": -0.44, "lengths_Å": {"Ge113–In2": 5.46, "H114–N6": 3.07, "Ge113–H114": 1.51}, "stiff_vibrations_per_cm": [2013, 2033, 2168, 2225], "bonded_neighbours_Å": {"In2": "N6 2.04, N22 2.12, N23 2.12", "N6": "In2 2.04, In27 2.11, In26 2.11", "Ge113": "H114 1.51, H116 1.52, H115 1.54, H117 1.54", "H114": "Ge113 1.51"}, "bader_charges_e": {"In2": 1.42, "N6": -1.45, "Ge113": 1.34, "H114": -0.26, "sum over the atoms from the gas": 0.04}, "gap_eV": {"r²SCAN+rVV10": 1.18, "HSE06-D3(BJ)": 1.8}, "dipole_e_Å": 0.81}, {"state": "saddle 1", "is": "a saddle", "energy_eV": -0.29, "lengths_Å": {"Ge113–In2": 4.92, "H114–N6": 1.66, "Ge113–H114": 1.63}, "angles_deg": {"H114–Ge113–In2": 8, "Ge113–H114–N6": 159}, "imaginary_wavenumber_per_cm": 386, "stiff_vibrations_per_cm": [1796, 1985, 2104], "bonded_neighbours_Å": {"In2": "N6 2.06, N22 2.11, N23 2.11", "N6": "In2 2.06, In27 2.14, In26 2.14", "Ge113": "H116 1.53, H115 1.55, H117 1.60, H114 1.63, In10 3.26", "H114": "Ge113 1.63"}, "bader_charges_e": {"In2": 1.44, "N6": -1.43, "Ge113": 1.07, "H114": -0.01, "sum over the atoms from the gas": -0.03}, "gap_eV": {"r²SCAN+rVV10": 1.14, "HSE06-D3(BJ)": 1.76}, "dipole_e_Å": 0.63, "other_bonds_since_the_reactants": "In10–Ge113 and In10–H117 formed"}, {"state": "intermediate 1", "is": "a minimum", "energy_eV": -1.71, "lengths_Å": {"Ge113–In2": 6.2, "H114–N6": 1.02, "Ge113–H114": 3.69}, "stiff_vibrations_per_cm": [1493, 1549, 1927, 3447], "bonded_neighbours_Å": {"In2": "N22 2.07, N23 2.08, N6 2.12", "N6": "H114 1.02, In2 2.12, In27 2.19, In26 2.21", "Ge113": "H116 1.58, H115 1.67, H117 1.68, In10 3.28", "H114": "N6 1.02"}, "bader_charges_e": {"In2": 1.48, "N6": -1.4, "Ge113": 0.75, "H114": 0.36, "sum over the atoms from the gas": -0.09}, "gap_eV": {"r²SCAN+rVV10": 0.94, "HSE06-D3(BJ)": 1.53}, "dipole_e_Å": 0.54, "other_bonds_since_the_reactants": "In9–H115, In10–Ge113 and In10–H117 formed"}, {"state": "saddle 2", "is": "a saddle", "energy_eV": -0.36, "lengths_Å": {"Ge113–In2": 3.78, "H114–N6": 1.02, "Ge113–H114": 2.21}, "angles_deg": {"H114–Ge113–In2": 38, "Ge113–H114–N6": 161}, "imaginary_wavenumber_per_cm": 101, "stiff_vibrations_per_cm": [1403, 1997, 2029, 3341], "bonded_neighbours_Å": {"In2": "N6 2.11, N22 2.13, N23 2.14", "N6": "H114 1.02, In2 2.11, In27 2.12, In26 2.13", "Ge113": "H115 1.55, H116 1.55, H117 1.66", "H114": "N6 1.02"}, "bader_charges_e": {"In2": 1.38, "N6": -1.45, "Ge113": 0.68, "H114": 0.35, "sum over the atoms from the gas": -0.08}, "gap_eV": {"r²SCAN+rVV10": 0.77, "HSE06-D3(BJ)": 1.17}, "dipole_e_Å": 0.2}, {"state": "the path's end", "is": "a minimum", "energy_eV": -2.57, "lengths_Å": {"Ge113–In2": 2.59, "H114–N6": 1.02, "Ge113–H114": 3.8}, "stiff_vibrations_per_cm": [2088, 2110, 2124, 3431], "bonded_neighbours_Å": {"In2": "N23 2.18, N22 2.18, N6 2.19, Ge113 2.59", "N6": "H114 1.02, In27 2.15, In26 2.15, In2 2.19", "Ge113": "H116 1.53, H115 1.53, H117 1.53, In2 2.59", "H114": "N6 1.02"}, "bader_charges_e": {"In2": 1.25, "N6": -1.41, "Ge113": 0.81, "H114": 0.34, "sum over the atoms from the gas": 0.16}, "gap_eV": {"r²SCAN+rVV10": 1.22, "HSE06-D3(BJ)": 1.84}, "dipole_e_Å": 0.44}]}, "structures": {"about": "Positions in Å of the reacting groups and the atoms that hold them, with the vacuum along +z. The slab is periodic in its plane, so two bonded atoms may be printed a cell apart. The minima and saddles are r²SCAN+rVV10's.", "the path's start": "In2 5.31 3.00 14.54; N6 5.30 5.02 14.83; In10 5.30 8.70 14.58; N22 3.54 2.11 13.78; N23 7.08 2.12 13.78; In26 3.54 5.67 13.86; In27 7.07 5.67 13.89; Ge113 3.58 7.26 17.48; H114 3.56 5.77 17.25; H115 2.36 7.92 16.80; H116 3.60 7.69 18.94; H117 4.81 7.89 16.78", "saddle 1": "In2 5.30 2.95 14.52; N6 5.28 4.98 14.84; In10 5.31 8.73 14.66; N22 3.52 2.11 13.76; N23 7.09 2.12 13.77; In26 3.53 5.67 13.82; In27 7.06 5.68 13.89; Ge113 4.26 6.96 17.18; H114 4.77 5.75 16.22; H115 2.85 7.54 16.88; H116 4.46 7.04 18.70; H117 5.15 8.19 16.69", "saddle 2": "In2 5.28 2.92 14.80; N6 5.34 4.99 14.40; In10 5.29 8.59 14.74; N22 3.56 2.11 13.83; N23 7.03 2.11 13.84; In26 3.44 5.69 13.74; In27 7.21 5.70 13.71; Ge113 4.78 5.51 17.50; H114 5.35 5.29 15.37; H115 3.34 5.87 17.95; H116 5.65 5.87 18.74; H117 5.08 6.86 16.59", "the path's end": "In2 5.31 2.76 14.97; N6 5.31 4.94 14.76; In10 5.31 8.74 14.50; N22 3.58 2.16 13.78; N23 7.03 2.16 13.79; In26 3.50 5.65 13.82; In27 7.11 5.65 13.82; Ge113 5.21 1.88 17.41; H114 5.31 5.29 15.72; H115 3.93 1.09 17.63; H116 6.39 0.96 17.73; H117 5.23 3.02 18.44"}, "notes_on_the_results": {"doubts": ["At saddle 2 none of the step's own bonds is clearly forming or breaking: each is either well beyond a bond's length or little changed by the unstable mode, in which H117 moves most. So it's either a very loose saddle or that of another motion on the way, such as a group's turning. Values that rest on it are this path's, and a better path may lie lower.", "The barrier counts from intermediate 1, in which a bond has already changed, and which lies 1.27 eV below the whole adsorbed gas."]}, "run_times": ["relaxations with the learned potential PET-MAD and D3(BJ) (112 atoms): 45 s on 8 vCPUs (AMD EPYC).", "search for the step's paths with the learned potential PET-MAD and D3(BJ), 2 runs (117 atoms): 3,225 to 3,634 s each on 16 vCPUs (AMD EPYC).", "r²SCAN+rVV10 relaxation in our DFT code, with the learned potential PET-MAD choosing the steps, 6 runs (112 to 117 atoms): 50 to 466 s each on 16 vCPUs (AMD EPYC, Intel Xeon).", "r²SCAN+rVV10 single point in our DFT code, with a search for lower electronic states, 17 runs (112 to 117 atoms): 121 to 606 s each on 16 vCPUs (AMD EPYC, Intel Xeon, Intel Xeon Platinum 8488C).", "r²SCAN+rVV10 relaxation of a molecule in our DFT code, with the learned potential PET-MAD choosing the steps (5 atoms): 18 s on 8 vCPUs (AMD EPYC).", "r²SCAN+rVV10 single point of a molecule in our DFT code, with a search for lower electronic states (5 atoms): 19 s on 8 vCPUs (AMD EPYC).", "r²SCAN+rVV10 search for saddles and their ends in our DFT code, with the learned potential PET-MAD choosing the steps, 2 runs (117 atoms): 4,893 to 5,740 s each on 16 vCPUs (Intel Xeon).", "rev-vdW-DF2 single point of a molecule in our DFT code, with a search for lower electronic states (5 atoms): 11 s on 8 vCPUs (AMD EPYC).", "RPBE single point of a molecule in our DFT code, with a search for lower electronic states (5 atoms): 6 s on 8 vCPUs (AMD EPYC).", "HSE06-D3(BJ) single point of a molecule in our DFT code, with a search for lower electronic states (5 atoms): 16 s on 8 vCPUs (AMD EPYC).", "rev-vdW-DF2 single point in our DFT code, with a search for lower electronic states (112 atoms): 107 s on 16 vCPUs (AMD EPYC).", "RPBE single point in our DFT code, with a search for lower electronic states (112 atoms): 62 s on 16 vCPUs (AMD EPYC).", "HSE06-D3(BJ) single point in our DFT code, with a search for lower electronic states (112 atoms): 29 s on one H200.", "rev-vdW-DF2 single points on 5 structures in our DFT code, with a search for lower electronic states, 2 runs (117 atoms): 1,507 to 1,540 s each on 16 vCPUs (Intel Xeon).", "RPBE single points on 5 structures in our DFT code, with a search for lower electronic states, 2 runs (117 atoms): 562 to 778 s each on 16 vCPUs (AMD EPYC, Intel Xeon).", "HSE06-D3(BJ) single points on 5 structures in our DFT code, with a search for lower electronic states, 2 runs (117 atoms): 131 to 151 s each on one H100.", "r²SCAN+rVV10 force constants by finite differences in our DFT code, 11 runs (112 to 117 atoms): 475 to 2,534 s each on 16 vCPUs (AMD EPYC, Intel Xeon, Intel Xeon 6975P-C).", "r²SCAN+rVV10 force constants by finite differences in our DFT code (5 atoms): 53 s on 8 vCPUs (AMD EPYC)."]}